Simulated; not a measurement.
{"material": "amorphous SiO₂/largely crystalline HfO₂ with an oxide layer of Pr, at 3.6×10¹⁴ cations/cm²", "family": "thinner and thicker dipole layers between amorphous silica and largely crystalline hafnia", "design": {"dopant": "Pr", "codopant": null, "share": 50, "cations": 4}, "added_cations_1e14_per_cm2": {"Pr": 3.63}, "method": "Learned potentials made this structure. NEP89 quenched the two films, and PET-MAD relaxed them, and then, with every mass set to 25 u, melted the middle of the stack at 5000 K, held it at 3200 K for 4.5 ps, cooled it to 1400 K in 9 ps and then to 100 K, and relaxed it. r²SCAN in our DFT code at 500 eV (PAW, Γ point, dipole correction) then relaxed it for up to 12 steps, towards 0.12 eV/Å. Atoms tagged 0 stayed where the potentials put them, and those tagged 2 moved as one body. The undoped stacks' and crystalline oxides' values were calculated beforehand in our DFT code, with the same PAW files. A threshold shift is the vacuum step of a blank, which is the same stack with a layer of HfO₂, less this stack's. The learned potential is poor for open 4f shells, so it melted La in place of Pr, and only the DFT relaxation tells the two apart. There Pr is trivalent, with its 4f electrons held in the core, so their levels are left out of the gap. The blank's layer has as many cations as this one. What HSE06 adds to the blank is taken from a blank with eight. No cell was tested for whether bonds still join the silica to the hafnia.", "check_against_measurements": "At this dose the method failed its check. With La, Al and Y, mean shifts from the blank were 0.165 V off, where predicting no shift gives 0.166, though the three came out in the measured order. From the stack with no layer, which wasn't the check's zero, they were 0.05 V off. The measured values were interpolated or scaled from other doses, and the other elements and quantities are unchecked at this one. No measured shift was compared for Pr.", "limits": "There is no silicon channel, gate metal or fixed charge, and the layer was put at the interface by hand. The potentials have no explicit long-range electrostatics. PET-MAD's energies favour large dipoles more than r²SCAN's do, so it probably exaggerates differences between layers. The slab's free faces can set its gap. The melt's height is fixed by an assumed volume for each oxide, which the added thickness mostly repeats.", "note": "This is one small glass. Its step scatters from glass to glass by 0.6 to 1.2 V, depending on the layer, so only the mean of many is a prediction. A state's shares are as our DFT code divides it among the atoms, and another division would give other shares.", "caution": "Some of these results are doubtful; see the notes after them.", "zero_of_the_shifts": "The blank only adds HfO₂ to HfO₂, which should shift nothing, yet its vacuum step lies 0.21 ± 0.05 V from that of the stack with no layer, for an unknown cause. So the zero of these shifts is unsure by about that much, and those from the blank were mostly more negative than the measured ones.", "threshold_shift_of_all_cells_V": {"mean": -0.309, "standard_error": 0.072, "cells": 127, "mean_from_the_stack_with_no_layer": -0.095}, "r2SCAN": {"vacuum_step_hafnia_less_silica_eV": 0.096, "slab_gap_eV": 3.682, "highest_filled_state_shares": {"O": 0.96, "Si": 0.0, "Hf": 0.04, "Pr": 0.0}, "lowest_empty_state_shares": {"O": 0.63, "Si": 0.31, "Hf": 0.02, "Pr": 0.04}, "threshold_shift_V": -1.318, "largest_force_left_eV_per_angstrom": 0.068, "dopants": {"Pr": {"effective_coordination_number": 5.39, "oxygen_bond_angstrom": 2.423, "share_of_its_oxygens_on_Si": 0.58, "share_of_its_oxygens_on_Hf": 0.68}}, "Si_O_Si_bridges": 40, "oxygens_on_one_Si": 15, "O_O_bonds": 0}, "structure_from_the_learned_potentials": {"cell_angstrom": [10.5, 10.5, 28.0], "elements": "O O Si O Si O Si O O O O Si O Si O O Si O O O O O O Si O O O O Si O O O Si Si Si O O Si O O Si O Si O O Si Si O O Si O Si Si O Si Si O O O O O O O O O O O Si O O Si Si Hf O O Hf O Hf Hf O O O O O O Hf O Hf O O O O O Hf Hf O Hf Hf O O Hf Hf O O Hf Hf Hf O O Hf O Hf O O O O O O Hf Hf O O O Hf O Hf O O O O O O O O O O O O Hf O O O Hf Hf O Pr O O O O Pr Pr O Pr", "tags": "1110001100010010101011111100111101111010010011000101000010111001101101012222221122122222112122221221112112112121112222121212112111211111211211211111111111", "positions_angstrom": [[7.399, 3.552, 10.673], [3.281, 5.641, 10.08], [0.074, 6.192, 12.748], [10.055, 2.446, 9.006], [4.059, 4.326, 6.056], [10.076, 6.903, 7.848], [2.389, 6.846, 10.752], [8.356, 0.71, 12.929], [9.13, 8.247, 5.97], [6.52, 6.773, 7.811], [8.006, 0.011, 5.902], [4.531, 9.137, 10.723], [5.602, 4.932, 5.99], [1.937, 6.441, 5.748], [1.2, 7.335, 9.773], [5.473, 0.71, 6.639], [5.891, 8.412, 13.369], [7.048, 4.171, 8.043], [7.958, 7.687, 9.953], [9.766, 10.467, 7.754], [8.907, 0.523, 10.278], [5.461, 8.207, 9.78], [4.341, 0.128, 10.044], [3.398, 1.395, 9.536], [3.842, 2.991, 9.692], [10.482, 4.759, 13.531], [3.003, 5.303, 5.21], [2.064, 6.485, 7.374], [9.359, 0.113, 11.813], [6.204, 9.514, 14.501], [1.472, 4.158, 9.052], [1.293, 8.386, 17.932], [3.913, 1.186, 6.483], [8.411, 7.734, 11.53], [7.931, 4.123, 9.349], [2.776, 5.687, 14.437], [1.533, 6.403, 12.067], [9.46, 9.825, 6.264], [9.341, 4.815, 9.152], [7.665, 1.368, 8.096], [1.809, 9.397, 6.006], [9.314, 6.396, 11.736], [6.841, 5.403, 6.988], [6.835, 9.361, 8.015], [9.387, 8.992, 11.809], [0.064, 3.807, 9.702], [6.793, 7.977, 8.87], [0.389, 10.054, 5.481], [3.007, 0.001, 5.773], [0.672, 0.821, 15.654], [3.948, 2.685, 5.764], [3.084, 4.326, 9.093], [1.074, 7.456, 8.209], [0.328, 6.162, 5.444], [9.141, 1.09, 8.771], [9.542, 6.713, 6.322], [0.718, 2.194, 14.826], [3.537, 4.511, 7.537], [5.176, 9.321, 12.199], [3.388, 3.094, 15.134], [10.399, 3.715, 11.249], [3.166, 1.264, 7.928], [1.465, 8.93, 7.569], [2.134, 2.856, 12.557], [3.234, 8.194, 10.999], [2.218, 7.992, 5.244], [0.253, 0.871, 12.131], [4.085, 6.37, 15.119], [8.254, 5.712, 6.208], [2.07, 1.247, 10.431], [6.946, 0.243, 7.145], [1.825, 1.328, 12.062], [9.972, 8.793, 22.352], [2.968, 2.296, 20.783], [8.217, 4.7, 22.779], [8.22, 0.885, 21.264], [9.966, 2.298, 20.78], [4.719, 0.885, 21.267], [1.777, 3.84, 14.226], [7.364, 2.159, 16.437], [2.968, 7.543, 20.767], [1.22, 9.937, 22.784], [9.754, 7.172, 16.66], [8.223, 9.942, 22.785], [9.97, 5.016, 20.964], [6.47, 8.794, 22.356], [6.468, 10.27, 20.975], [1.221, 6.131, 21.247], [8.002, 4.596, 14.225], [5.055, 5.159, 15.743], [4.716, 9.941, 22.79], [1.265, 0.725, 19.123], [9.975, 7.544, 20.764], [2.97, 3.549, 22.365], [6.469, 3.552, 22.36], [8.218, 2.256, 22.736], [1.076, 4.493, 17.942], [9.968, 3.55, 22.362], [9.971, 10.27, 20.968], [6.539, 10.351, 17.412], [6.352, 1.723, 18.226], [10.0, 1.694, 18.684], [4.721, 2.254, 22.74], [2.948, 5.301, 17.561], [6.662, 5.68, 18.218], [1.22, 0.884, 21.262], [9.402, 5.622, 15.405], [9.902, 3.565, 18.334], [1.22, 7.495, 22.723], [9.891, 7.663, 18.624], [1.22, 4.694, 22.78], [3.07, 7.248, 18.409], [3.507, 7.437, 16.246], [8.426, 8.947, 18.766], [6.47, 5.017, 20.959], [8.222, 7.501, 22.718], [6.465, 2.296, 20.78], [2.972, 5.014, 20.966], [3.077, 0.411, 18.163], [8.22, 6.134, 21.245], [4.022, 9.095, 18.415], [4.721, 4.698, 22.781], [8.348, 6.191, 19.133], [2.969, 8.792, 22.355], [10.032, 0.998, 16.822], [6.421, 8.867, 18.683], [1.215, 2.251, 22.737], [1.096, 6.174, 19.109], [2.76, 0.375, 12.949], [7.85, 5.089, 16.657], [6.472, 7.547, 20.766], [4.735, 0.986, 19.223], [4.458, 1.55, 16.909], [8.131, 1.213, 19.133], [2.204, 2.826, 17.852], [4.82, 6.332, 19.115], [4.723, 7.5, 22.718], [6.124, 2.486, 14.058], [6.656, 3.783, 15.452], [2.97, 10.268, 20.971], [0.567, 4.741, 16.029], [6.483, 7.448, 17.403], [4.72, 6.133, 21.246], [3.859, 3.572, 16.99], [7.188, 7.737, 12.602], [4.4, 0.98, 14.423], [5.768, 3.738, 17.846], [2.115, 0.23, 16.235], [10.473, 10.064, 14.874], [10.253, 7.103, 14.07], [8.044, 0.089, 15.453], [1.271, 8.258, 15.564], [4.956, 7.22, 13.986], [8.689, 3.077, 12.604]]}, "structure_after_r2SCAN": {"cell_angstrom": [10.5, 10.5, 28.0], "elements": "O O Si O Si O Si O O O O Si O Si O O Si O O O O O O Si O O O O Si O O O Si Si Si O O Si O O Si O Si O O Si Si O O Si O Si Si O Si Si O O O O O O O O O O O Si O O Si Si Hf O O Hf O Hf Hf O O O O O O Hf O Hf O O O O O Hf Hf O Hf Hf O O Hf Hf O O Hf Hf Hf O O Hf O Hf O O O O O O Hf Hf O O O Hf O Hf O O O O O O O O O O O O Hf O O O Hf Hf O Pr O O O O Pr Pr O Pr", "tags": "1110001100010010101011111100111101111010010011000101000010111001101101012222221122122222112122221221112112112121112222121212112111211111211211211111111111", "positions_angstrom": [[7.422, 3.572, 10.668], [3.355, 5.664, 10.03], [0.205, 6.136, 12.705], [10.055, 2.446, 9.006], [4.059, 4.326, 6.056], [10.076, 6.903, 7.848], [2.472, 6.865, 10.725], [8.539, 0.674, 12.916], [9.13, 8.247, 5.97], [6.52, 6.773, 7.811], [8.006, 0.011, 5.902], [4.592, 9.161, 10.734], [5.602, 4.932, 5.99], [1.937, 6.441, 5.748], [1.26, 7.347, 9.764], [5.473, 0.71, 6.639], [6.09, 8.447, 13.324], [7.048, 4.171, 8.043], [8.009, 7.697, 9.908], [9.766, 10.467, 7.754], [8.954, 0.547, 10.287], [5.479, 8.19, 9.786], [4.428, 0.14, 10.017], [3.464, 1.398, 9.524], [3.911, 2.994, 9.668], [10.669, 4.706, 13.498], [3.003, 5.303, 5.21], [2.064, 6.485, 7.374], [9.528, 0.104, 11.774], [6.416, 9.552, 14.448], [1.51, 4.146, 9.062], [1.675, 8.32, 17.868], [3.913, 1.186, 6.483], [8.576, 7.745, 11.453], [7.955, 4.125, 9.338], [3.019, 5.688, 14.367], [1.661, 6.365, 12.032], [9.46, 9.825, 6.264], [9.364, 4.805, 9.106], [7.665, 1.368, 8.096], [1.809, 9.397, 6.006], [9.456, 6.396, 11.684], [6.841, 5.403, 6.988], [6.835, 9.361, 8.015], [9.588, 8.989, 11.68], [0.086, 3.806, 9.688], [6.793, 7.977, 8.87], [0.389, 10.054, 5.481], [3.007, 0.001, 5.773], [1.022, 0.711, 15.574], [3.948, 2.685, 5.764], [3.12, 4.323, 9.099], [1.074, 7.456, 8.209], [0.328, 6.162, 5.444], [9.141, 1.09, 8.771], [9.542, 6.713, 6.322], [1.06, 2.107, 14.783], [3.537, 4.511, 7.537], [5.301, 9.339, 12.181], [3.669, 3.066, 15.028], [10.41, 3.728, 11.227], [3.166, 1.264, 7.928], [1.465, 8.93, 7.569], [2.247, 2.914, 12.449], [3.286, 8.228, 11.006], [2.218, 7.992, 5.244], [0.401, 0.875, 12.11], [4.358, 6.335, 15.029], [8.254, 5.712, 6.208], [2.142, 1.238, 10.4], [6.946, 0.243, 7.145], [1.968, 1.362, 12.04], [10.414, 8.699, 22.274], [3.411, 2.202, 20.705], [8.66, 4.606, 22.701], [8.663, 0.792, 21.186], [10.409, 2.204, 20.702], [5.162, 0.792, 21.189], [2.014, 3.82, 14.182], [7.814, 2.169, 16.4], [3.411, 7.449, 20.689], [1.663, 9.844, 22.706], [10.151, 7.075, 16.625], [8.666, 9.848, 22.707], [10.413, 4.922, 20.886], [6.913, 8.7, 22.278], [6.911, 10.176, 20.897], [1.664, 6.037, 21.169], [8.225, 4.599, 14.184], [5.342, 5.124, 15.61], [5.159, 9.847, 22.712], [1.705, 0.639, 19.039], [10.418, 7.45, 20.686], [3.413, 3.455, 22.287], [6.912, 3.458, 22.282], [8.66, 2.162, 22.658], [1.435, 4.439, 17.864], [10.411, 3.456, 22.284], [10.414, 10.176, 20.89], [6.981, 10.32, 17.315], [6.787, 1.684, 18.154], [10.426, 1.608, 18.611], [5.164, 2.16, 22.662], [3.296, 5.251, 17.416], [7.046, 5.643, 18.225], [1.663, 0.791, 21.184], [9.695, 5.557, 15.372], [10.292, 3.476, 18.266], [1.662, 7.401, 22.645], [10.302, 7.606, 18.58], [1.663, 4.6, 22.702], [3.461, 7.176, 18.322], [3.82, 7.408, 16.16], [8.85, 8.896, 18.743], [6.913, 4.923, 20.881], [8.665, 7.407, 22.64], [6.908, 2.202, 20.702], [3.414, 4.92, 20.888], [3.496, 0.323, 18.074], [8.663, 6.04, 21.167], [4.412, 9.019, 18.315], [5.164, 4.604, 22.703], [8.783, 6.115, 19.068], [3.412, 8.698, 22.277], [10.404, 0.875, 16.764], [6.856, 8.883, 18.644], [1.658, 2.157, 22.659], [1.515, 6.101, 19.04], [2.969, 0.449, 12.889], [8.164, 5.06, 16.622], [6.914, 7.453, 20.688], [5.189, 0.868, 19.126], [4.829, 1.497, 16.804], [8.551, 1.144, 19.059], [2.564, 2.784, 17.783], [5.179, 6.209, 19.046], [5.166, 7.406, 22.64], [6.502, 2.4, 14.071], [6.961, 3.765, 15.452], [3.412, 10.174, 20.893], [0.877, 4.66, 15.956], [6.863, 7.413, 17.423], [5.163, 6.039, 21.168], [4.195, 3.519, 16.889], [7.384, 7.806, 12.546], [4.665, 0.949, 14.385], [6.125, 3.694, 17.733], [2.49, 0.132, 16.116], [10.788, 9.973, 14.796], [10.429, 7.062, 14.025], [8.358, 0.146, 15.338], [1.555, 8.134, 15.511], [5.197, 7.212, 13.898], [8.697, 3.048, 12.566]]}, "notes_on_the_results": {"known_limit": "Where our DFT code holds a lanthanide's 4f shell in the core, it uses pslibrary's PAW files with an added f projector. That projector was set by agreement with VASP, so a repeat in VASP isn't wholly independent. "}, "run_times": ["melt and quench of 2 cells with the learned potential PET-MAD, 64 runs (154 atoms): 2,975 to 7,373 s each on 4 vCPUs (AMD EPYC, Intel Xeon).", "r²SCAN relaxation in our DFT code, 128 runs (154 atoms): 126 to 710 s each on 16 vCPUs (AMD EPYC, Intel Xeon).", "HSE06 single point in our DFT code, 4 runs (154 atoms): 412 to 942 s each on 16 vCPUs (AMD EPYC, Intel Xeon)."]}